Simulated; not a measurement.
{"formula": "Tl3DySb2S6", "space_group": "C2/m", "property": "Bader charges", "method": {"name": "r²SCAN+rVV10, with Bader's analysis of the density", "program": "our DFT code", "known_error": "In our tests on ten compounds of lanthanides with 4f in the core, our DFT code's charge on the lanthanide was 0.03 to 0.08 e higher than VASP's, and no other element's differed by more."}, "notes": ["A Bader charge is not an oxidation state: in a salt it's usually smaller, and in an alloy it also counts how the atoms share the space.", "Our own script averages the atoms' charges, and gives any maximum of the density on a bond between two like atoms of a non-metal or metalloid to those atoms.", "The values leave out spin–orbit coupling.", "The remaining notes are on the crystal's structure and ground state.", "Dy is calculated as trivalent, with its 4f electrons held in the core, so their moment and levels are left out. Its PAW file is pslibrary's, regenerated with an added f projector that was set by agreement with VASP.", "Without spin–orbit coupling, a narrow gap in r²SCAN+rVV10 of a compound of Sb, Te, Hg or Tl can be too wide as well as too narrow.", "With spin–orbit coupling a gap in r²SCAN+rVV10 is usually too narrow, so it needn't be nearer the real one than the gap without.", "The ground state's values with spin–orbit coupling are our DFT code's without it, plus the changes that VASP finds in r²SCAN, since our DFT code can't add it with our PAW files that hold 4f electrons in the core."], "caution": "The crystal's structure or ground state is in some doubt; see the notes after the results.", "values": {"mean_charges_e": {"Tl": 0.6, "Dy": 1.93, "Sb": 1.3, "S": -1.05}, "mean_basin_volumes_Å3": {"Tl": 29.1, "Dy": 15.9, "Sb": 20.0, "S": 27.2}}, "structure": {"cell": {"a": 6.932, "b": 12.007, "c": 7.722, "beta": 107.39}, "sites": [["Tl", "2a", 0, 0, 0], ["Tl", "4g", 0, 0.3342, 0], ["Dy", "2d", 0, 0.5, 0.5], ["Sb", "4h", 0, 0.1666, 0.5], ["S", "4i", 0.2351, 0, 0.7017], ["S", "8j", 0.2337, 0.3342, 0.7033]], "relaxed_in": "r²SCAN+rVV10", "starting_structure": "a calculated one from the Alexandria database"}, "ground_state": {"method": "r²SCAN+rVV10", "program": "our DFT code", "energy_above_hull_meV_per_atom": 26, "magnetic_order_without_4f_moments": "none"}, "notes_on_the_results": {"notes": ["The remaining notes are on the crystal's structure and ground state.", "The ground state's band edges weren't searched for again with spin–orbit coupling, so its gap with that may be too wide."]}, "run_times": {"this_property": ["Our DFT code, r²SCAN+rVV10 single point with Bader charges (12 atoms, 135 k-points): 31 s on 16 vCPUs (Intel Xeon)."]}}